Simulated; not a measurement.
{"formula": "Sb5(PO4)6", "space_group": "P1", "property": "orbital make-up of the electronic states", "method": {"name": "r²SCAN, with Löwdin's projections of the states", "program": "our DFT code", "known_error": "In our tests on 61 crystals, our DFT code and VASP agreed within 0.05 eV on a centre and 1 point on a share nine times in ten, but another choice of orbitals often changes a share by 10 to 60% of itself, and typically moves a centre by 0.1 eV, or by 0.3 for an early metal's d and 0.7 for a metal's p."}, "notes": ["Our DFT code projects the states on free atoms' orbitals, made orthogonal by Löwdin's method, and our own script averages over energy, so counts and shares are approximate.", "A shell's centre is the mean energy of the middle 80% of its filled states, over all its element's atoms, and its marks are the means around their 10% and 90% points. Its count includes its share of the bonds, so a formally empty shell has one too.", "What a shell has below the lowest energy that is counted, as in the 2s bands of N, O and F, is left out, so its count can be short.", "Energies are from the valence-band top, and states are counted down to −12 eV, or −17 for Sb 5s. A shell may have gaps between its marks, so its centre is a mean and needn't be a level. Weight in a distant band can pull a mark far out, and the centre too.", "The shares of the highest filled and the lowest empty state are means over any states that are degenerate with them. Those within 0.3 eV can differ, since a flatter band nearby can outweigh that state.", "The rest of the states lies in shells that aren't named, such as most elements' outer s, or in no orbital, as between the atoms.", "These states are calculated without spin–orbit coupling, which would split Sb 5p.", "The remaining notes are on the crystal's structure and ground state.", "r²SCAN can choose the wrong magnetic order, or give one to a crystal that really has none."], "caution": "The crystal's structure or ground state is in some doubt; see the notes after the results.", "structure": {"cell": {"a": 8.507, "b": 8.818, "c": 8.67, "alpha": 103.29, "beta": 110.03, "gamma": 112.33}, "sites": [["Sb", "1a", 0, 0, 0], ["Sb", "1a", 0.0919, 0.5744, 0.0396], ["Sb", "1a", 0.4088, 0.2633, 0.6202], ["Sb", "1a", 0.6214, 0.8332, 0.4377], ["Sb", "1a", 0.766, 0.4227, 0.2605], ["P", "1a", 0.1559, 0.3938, 0.3639], ["P", "1a", 0.3154, 0.3534, 0.9738], ["P", "1a", 0.4332, 0.0523, 0.2452], ["P", "1a", 0.7142, 0.1305, 0.7838], ["P", "1a", 0.8235, 0.5779, 0.6829], ["P", "1a", 0.9674, 0.8877, 0.3501], ["O", "1a", 0.1459, 1.0639, 0.5116], ["O", "1a", 0.1268, 0.1729, 0.8962], ["O", "1a", 0.2335, 0.5348, 0.2958], ["O", "1a", 0.0664, 0.202, 0.2224], ["O", "1a", 0.2683, 0.5075, 0.9802], ["O", "1a", 0.2497, 0.9804, 0.0681], ["O", "1a", 0.3279, 0.4222, 0.5344], ["O", "1a", 0.4196, 0.1622, 0.4002], ["O", "1a", 0.4031, 0.3512, 0.8438], ["O", "1a", 0.4306, 0.8804, 0.2691], ["O", "1a", 0.4655, 0.3974, 0.1581], ["O", "1a", 0.5158, 0.1228, 0.7254], ["O", "1a", 0.6153, 0.1589, 0.2382], ["O", "1a", 0.6732, 0.4696, 0.7375], ["O", "1a", 0.7137, -0.0114, 0.8559], ["O", "1a", 0.7339, 0.4895, 0.479], ["O", "1a", 0.7419, 0.0903, 0.6132], ["O", "1a", 0.792, 0.916, 0.3314], ["O", "1a", 0.8774, 0.3157, 0.9301], ["O", "1a", 0.8617, 0.7725, 0.7402], ["O", "1a", 0.9516, 0.7307, 0.3978], ["O", "1a", 0.9709, 0.8569, 0.1702], ["O", "1a", 1.0045, 0.5695, 0.7793], ["O", "1a", 1.0078, 0.4085, 0.4188]], "relaxed_in": "r²SCAN", "starting_structure": "a calculated one from the Materials Project"}, "values": {"filled_shells": {"Sb 5s": {"electrons_per_atom": 1.4, "centre_eV": -7.48, "lower_mark_eV": -12.2, "upper_mark_eV": -1.0}, "Sb 5p": {"electrons_per_atom": 1.3, "centre_eV": -6.41, "lower_mark_eV": -10.0, "upper_mark_eV": -2.2}, "P 3p": {"electrons_per_atom": 1.0, "centre_eV": -6.86, "lower_mark_eV": -9.4, "upper_mark_eV": -4.1}, "O 2p": {"electrons_per_atom": 5.0, "centre_eV": -4.61, "lower_mark_eV": -8.7, "upper_mark_eV": -2.3}}, "shares_within_0.3_eV_of_the_valence_band_top_percent": {"O 2p": 47, "Sb 5s": 37, "Sb 5p": 3, "P 3p": 3, "the rest": 10}, "shares_within_0.3_eV_of_the_conduction_band_bottom_percent": {"O 2p": 43, "Sb 5s": 39, "P 3p": 3, "Sb 5p": 2, "the rest": 12}, "shares_of_the_highest_filled_state_percent": {"O 2p": 48, "Sb 5s": 37, "Sb 5p": 3, "P 3p": 2, "the rest": 10}, "shares_of_the_lowest_empty_state_percent": {"O 2p": 42, "Sb 5s": 39, "P 3p": 4, "Sb 5p": 3, "the rest": 12}, "other_spins_edge_below_the_valence_band_top_eV": 0.91, "other_spins_edge_above_the_conduction_band_bottom_eV": 1.76, "top_and_bottom_have_opposite_spins": true}, "ground_state": {"method": "r²SCAN", "program": "our DFT code", "energy_above_hull_meV_per_atom": 65, "magnetic_order": "ferromagnetic", "kind_of_order_is_decided_in_this_method": false}, "notes_on_the_results": {"notes": ["The remaining notes are on the crystal's structure and ground state.", "The crystal's relaxation moved far from the starting structure.", "The magnetic order is undecided, since the lowest states are too close to rank with confidence. The spins lie 8.5 Å or more apart and hardly couple, so they would be paramagnetic at all but the lowest temperatures.", "The gap depends on the order: in r²SCAN and on the same k-points, another state, with opposed spins and no net moment, has a gap that is 0.05 eV wider.", "Where a spin is spread over several atoms, as here, the gap in r²SCAN was typically about half of HSE06's in our tests.", "By the formula's charges, its Sb has a partly filled s shell, so in the real crystal those ions may split into two valences, and have no moments. In our tests the lowest forms of BaBiO₃, SrBiO₃ and BiO₂ had two Bi sites and no moments."]}, "run_times": {"this_property": ["Our DFT code, r²SCAN single point with density of states (35 atoms, 80 k-points, 8×8×8 k-mesh for the density of states, spin-polarised): 13 min on 16 vCPUs (AMD EPYC)."]}}